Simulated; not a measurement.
{"formula": "Ca2In5Sn", "space_group": "Pbam", "property": "orbital make-up of the electronic states", "method": {"name": "r²SCAN, with Löwdin's projections of the states", "program": "our DFT code", "known_error": "In our tests on 61 crystals, our DFT code and VASP agreed within 0.05 eV on a centre and 1 point on a share nine times in ten, but another choice of orbitals often changes a share by 10 to 60% of itself, and typically moves a centre by 0.1 eV, or by 0.3 for an early metal's d and 0.7 for a metal's p."}, "notes": ["Our DFT code projects the states on free atoms' orbitals, made orthogonal by Löwdin's method, and our own script averages over energy, so counts and shares are approximate.", "A shell's centre is the mean energy of the middle 80% of its filled states, over all its element's atoms, and its marks are the means around their 10% and 90% points. Its count includes its share of the bonds, so a formally empty shell has one too.", "Energies are from the Fermi level, and states are counted down to −17 eV. A shell may have gaps between its marks, so its centre is a mean and needn't be a level. Weight in a distant band can pull a mark far out, and the centre too.", "Densities of states are of both spins, and are converged to about 5%, except beside narrow peaks and in dips. Those at the Fermi level are averaged over about 0.1 eV, so beside a steep edge they take in its tail.", "The rest of the states lies in shells that aren't named, such as most elements' outer s, or in no orbital, as between the atoms. Most metals' empty p shells aren't projected on, so their neighbours' counts and shares take in part of that weight.", "The empty d shell of Ca is projected on for the shares, and not for the counts.", "The d shell of Ca is wide enough to take in part of the neighbours' states, so its weight at the Fermi level can be too high.", "These states are calculated without spin–orbit coupling, which would split In 5p and Sn 5p.", "The remaining notes are on the crystal's structure and ground state.", "r²SCAN puts grey tin, the reference for Sn, about 0.1 eV per atom too far below white tin, the metal (against the real difference in Mehl et al., arXiv:2010.07168). So a metal's formation energy can be about 0.1 eV too high for each Sn atom, as our fit to measured intermetallics also finds, with a wide scatter. That changes its energy above the hull only where elemental Sn is a competing phase."], "values": {"filled_shells": {"In 5s": {"electrons_per_atom": 1.3, "centre_eV": -5.07, "lower_mark_eV": -8.2, "upper_mark_eV": -1.5}, "In 5p": {"electrons_per_atom": 2.1, "centre_eV": -2.86, "lower_mark_eV": -7.2, "upper_mark_eV": -0.5}, "Sn 5s": {"electrons_per_atom": 1.6, "centre_eV": -6.92, "lower_mark_eV": -9.0, "upper_mark_eV": -2.4}, "Sn 5p": {"electrons_per_atom": 2.9, "centre_eV": -2.47, "lower_mark_eV": -6.1, "upper_mark_eV": -0.6}}, "states_at_the_fermi_level_per_eV_per_atom": 0.45, "mean_states_per_eV_per_atom_in_ranges_from_the_fermi_level": {"−1.5 to 0 eV": 0.47, "−0.3 to 0 eV": 0.43, "0 to 0.3 eV": 0.49, "0 to 1.5 eV": 0.44}, "shares_at_the_fermi_level_percent": {"In 5p": 48, "Ca 3d": 21, "In 5s": 15, "Sn 5p": 11, "Sn 5s": 2, "the rest": 4}, "states_at_the_fermi_level_per_eV_per_atom_of_its_element": {"Ca 3d": 0.39, "In 5s": 0.1, "In 5p": 0.34, "Sn 5s": 0.087, "Sn 5p": 0.38}}, "structure": {"cell": {"a": 6.642, "b": 13.363, "c": 4.668}, "sites": [["Ca", "4g", 0.2395, 0.3783, 0], ["In", "2b", 0, 0, 0.5], ["In", "4g", 0.2383, 0.1287, 0], ["In", "4h", 0.0106, 0.7506, 0.5], ["Sn", "2d", 0, 0.5, 0.5]], "relaxed_in": "r²SCAN", "starting_structure": "a calculated one from the Alexandria database"}, "ground_state": {"method": "r²SCAN", "program": "our DFT code", "energy_above_hull_meV_per_atom": 35, "magnetic_order": "none"}, "notes_on_the_results": {"notes": ["Within 1.5 eV of the Fermi level the density of states, per eV and atom and averaged over about 0.1 eV, is highest (0.57) at −1.45 eV. Within 1.5 eV of the Fermi level it is lowest (0.29) at +1.45 eV."]}, "run_times": {"this_property": ["Our DFT code, r²SCAN single point with density of states, 2 runs (16 atoms, 144 k-points, 700-point k-mesh for the density of states): 54 to 59 s each on 16 vCPUs (AMD EPYC).", "Of these, the runs added for the analysis of the shells (methods run: r²SCAN) used 16 vCPU-minutes.", "Of these, the runs added for the analysis of the Fermi level (methods run: r²SCAN) used 14 vCPU-minutes.", "A calculation may also rest on runs that weren't added for it."]}}